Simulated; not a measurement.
{"fragment": "NiCl2", "formula": "NiCl2", "covered_by": "CH3*, 7 in the cell, or 7.5 a nm²", "face": "NiAl(110)", "about": "Part of a network of reactions for the thermal atomic layer deposition of NiAl on itself. The slab was cut from the crystal at rev-vdW-DF2's lattice (a = 2.881 Å), and is 6.2 Å thick, with its lowest 50% of atoms held and Al and Ni outermost. In rev-vdW-DF2 it had the lowest surface energy of 8 endings of 5 low-index faces that aren't polar, each in its smallest cell, at chemical potentials midway between those of the film's equilibria with its two neighbouring solids. In rev-vdW-DF2's tests of this slab with Cl, CO and an adatom, a finer k-mesh than the energies' moved an energy of adsorption by up to 0.02 eV (1.2%), a wider cell (where the site was the same) by 0.01 eV (1.1%), and more held layers by 0.04 eV (2.9%), where the percentages are of those energies' mean size.", "method": "Plane-wave PAW DFT in our DFT code. rev-vdW-DF2 made the structures and vibrations, from starts that learned potentials proposed, and r²SCAN+rVV10, optB88-vdW and RPBE are single points on those structures. optB88-vdW is close kin to rev-vdW-DF2, so their agreement shows little. RPBE has no dispersion, so it binds large fragments too weakly, to the slab and to each other. A star marks what is adsorbed. Energies are electronic, with no zero-point energy unless they say so. PET-MAD ran with D3 dispersion. The slab is Al32Ni32, with its lowest 32 atoms held, in a cell of 0.94 nm² by 25 Å, with a dipole correction. Its k-mesh is 2×2 shifted for structures and 3×3 for energies, which are extrapolated from a Gaussian smearing of 0.2 eV. Each energy had a search for lower electronic states. rev-vdW-DF2's also tested for a magnet, and the other methods have spin only where it found one. In a bond or a structure the slab's atoms are marked (s) and the layer's (l), and z is from the slab's highest atom under the layer alone. Atoms count as bonded within 1.22 times the sum of their covalent radii plus 0.1 Å, and hollows of different stacking aren't told apart. Wavenumbers are with the slab held still, so by the reduced mass the stretch of a bond to one of its atoms is too low, by up to about half where that atom is much the lighter. The layer is held still too, so the stretch of a heavy atom's bond to one of its light atoms can be several times too low. The layer's copies are spectators, and whatever the equation names is added to them. Every structure has that same count, which stay whole on the slab but are arranged anew, and its energy is taken against the layer alone, as its own search arranged it, which needn't be the lowest way. What is added can squeeze the spectators into the rest of a small cell, which can cost more than on a wide face at this coverage. Only a metal atom that is added, bare or in a complex, may bond to spectators, and not if one of its ligands is their like. Any other bond to one counts as another species, and so as another step. Whether such a layer would form, or last at a process's temperature, isn't tested here.", "the_layer_alone_in_rev-vdW-DF2": {"copies_by_their_bonds": {"C to 1 Al and 2 Ni": 4, "C to 1 Al": 3}}, "known_errors": ["Against 9 binding energies of H, O and small molecules on Ru, Rh and Ir, derived from measurements, the mean absolute error was 0.33 eV (29% of the mean size) in rev-vdW-DF2, 0.49 (43%) in r²SCAN+rVV10, 0.33 (29%) in optB88-vdW and 0.29 (25%) in RPBE. In rev-vdW-DF2, all of them were too strong. RPBE's error is mostly that of NH₃ and two alkanes, which it binds too weakly or not at all. In rev-vdW-DF2, 7 differences between them of over 0.2 eV (0.61 on average) were 25% off, and 100% had the right sign. So rev-vdW-DF2 missed our pass mark (0.2 eV and 25%, with differences under 50% off and 85% right in sign). Trends between faces are barely tested. No measured case had a halogen, a precursor or a large ligand, or was on Mo or a compound.", "In all 26 whole reactions that were checked against tabulated enthalpies (of metal halides, carbonyls and RuO₄), all four methods put the way from the gaseous precursor to the film too far uphill, by a mean 1.6 to 1.9 eV a molecule (47% to 57% of the mean size). Their spread doesn't show this error, and how it's shared among the steps is unknown.", "That check is of clean faces. Among spectators only two values were checked, water's binding among O on Ru and CO's barrier to burning among O on Rh (with 0.44 of a layer, against the measured 0.5), and the mean absolute error was 0.18 eV (20% of the mean size) in rev-vdW-DF2, 0.33 (37%) in r²SCAN+rVV10, 0.18 (21%) in optB88-vdW and 0.27 (30%) in RPBE. These are too few for a pass.", "A lower arrangement may exist. A fragment that is no step's reactant has seldom had such a start.", "Of 161 random states and tops on covered faces, a search twice as long from another seed found one lower by over 0.1 eV for 29 (18%), by 1.12 eV at most, and only a higher one for 25. It found one for 1 of the 2 that had none.", "In 14 random cases with no spin in the narrower cells, VASP's r²SCAN+rVV10 gave the saddles' heights over their two ends within 0.008 eV of this program's on average (1.0% of their mean size), and 0.04 eV at worst."], "search": "The learned potential PET-MAD relaxed 56 starts, and then 32 changes to the lowest. The starts brought the free molecule down onto the layer or into a hole in it, or took its poses from the clean face, so a lower form may lie behind a barrier. Some were set aside, as a spectator rose out of contact with the slab (4 starts); it broke up (3 starts). Another learned potential relaxed the lowest again. DFT relaxed 6 of the proposed structures.", "reaction": "NiCl2(g) → NiCl2*", "its_energy_eV": {"covered": {"rev-vdW-DF2": -2.45, "r²SCAN+rVV10": -2.06, "optB88-vdW": -2.44, "RPBE": -0.58, "range": "1.87 eV, 99% of their mean size (0.39 eV without RPBE)", "signs": "agree"}, "clean": {"rev-vdW-DF2": -3.1, "r²SCAN+rVV10": -2.76, "optB88-vdW": -3.09, "RPBE": -2.0}}, "rise_from_the_clean_face_eV": {"rev-vdW-DF2": 0.65, "r²SCAN+rVV10": 0.7, "optB88-vdW": 0.65, "RPBE": 1.42, "range": "0.77 eV, 90% of their mean size (0.05 eV without RPBE)", "signs": "agree"}, "entrance": "PET-MAD pressed the molecule through the layer onto the slab and lifted it off in several ways, and DFT relaxed only the highest point of the lowest one or two, with the height of its centre held and springs that keep its bonds from stretching far, which can raise it. A point whose layer then moved by over 0.8 Å is passed over, so the easiest way in may be lower. It lay 2.7 Å from the slab, and at -1.32 eV against the free molecule in rev-vdW-DF2. So no clear barrier over the gas was seen, but the potential may hide one further in.", "in_rev-vdW-DF2": {"bonded": "Ni to 1 Al and 2 Ni; Cl to 1 Al; Cl to 1 Ni", "bonded_on_the_clean_face": "Ni to 2 Al and 2 Ni; Cl to 1 Al (×2)", "bonds_to_the_slab_Å": {"Ni1–Al(s)": [2.35], "Ni1–Ni(s)": [2.43, 2.67], "Cl2–Al(s)": [2.46], "Cl3–Ni(s)": [2.42]}, "own_bonds_Å": {"Ni1–Cl2": 2.14, "Ni1–Cl3": 2.13}, "bader_charge_e": -1.19, "bader_charges_e": {"Ni1": 0.02, "Cl2": -0.65, "Cl3": -0.56}, "work_function_eV": {"the_layer_alone": 4.01, "with_it": 4.52}, "wavenumbers_cm-1": "85 128 137 143 159 164 172 289 368", "to_the_nearest_spectators_Å": ["Cl3–H(l) 2.36", "Ni1–H(l) 2.47", "Ni1–H(l) 2.64"], "structure_Å": "Ni1 0.00 0.00 1.57; Cl2 -0.02 -2.04 2.19; Cl3 -0.18 2.07 2.05; Al(s) 1.35 -0.49 -0.29; Ni(s) -1.17 -0.39 -0.53; Ni(s) 0.41 1.87 -0.29; Al(s) -0.35 -2.70 -0.15; H(l) -0.82 4.33 1.79; H(l) -2.31 -0.81 1.90; H(l) 2.32 0.92 2.43"}, "run_times": ["a search for a fragment's layers with the learned potential PET-MAD (128 atoms): 3,520 s on 16 vCPUs (AMD EPYC).", "anneals by molecular dynamics, and relaxations with a learned potential, and not DFT (92 atoms): 120 s on one shared H100.", "relaxations with a learned potential, and not DFT, 2 runs (92 to 95 atoms): 2 s each on one shared H100.", "rev-vdW-DF2 relaxation of a slab in our DFT code, 11 runs (92 to 95 atoms): 35 to 586 s each on 16 vCPUs (AMD EPYC, Intel Xeon).", "rev-vdW-DF2 single point on a slab in our DFT code, with a search for lower electronic states, 6 runs (92 to 95 atoms): 59 to 960 s each on 16 vCPUs (AMD EPYC, Intel Xeon).", "a search for a fragment's poses with the learned potential PET-MAD (67 atoms): 563 s on 16 vCPUs (AMD EPYC).", "a search for a fragment's poses among spectators with the learned potential PET-MAD (95 atoms): 633 s on 16 vCPUs (AMD EPYC).", "r²SCAN+rVV10 single point on a slab in our DFT code, with a search for lower electronic states, 3 runs (92 to 95 atoms): 107 to 1,805 s each on 16 vCPUs (AMD EPYC, Intel Xeon).", "optB88-vdW single point on a slab in our DFT code, with a search for lower electronic states, 3 runs (92 to 95 atoms): 72 to 424 s each on 16 vCPUs (AMD EPYC, Intel Xeon).", "RPBE single point on a slab in our DFT code, with a search for lower electronic states, 3 runs (92 to 95 atoms): 32 to 1,392 s each on 16 vCPUs (AMD EPYC, Intel Xeon).", "rev-vdW-DF2 force constants of an adsorbate by finite differences in our DFT code (95 atoms): 237 s on 16 vCPUs (Intel Xeon).", "rev-vdW-DF2 relaxation with a molecule's height held in our DFT code, with the learned potential PET-MAD choosing the steps (95 atoms): 417 s on 16 vCPUs (Intel Xeon)."]}